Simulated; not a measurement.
{"formula": "Hg2AsF6", "space_group": "C2/m", "property": "Bader charges", "method": {"name": "r²SCAN+rVV10, with Bader's analysis of the density", "program": "our DFT code", "known_error": "In our tests on over 100 crystals, our DFT code's and VASP's mean charges of an element differed by 0.01 e in the median, and by about 0.3 e at most, in perchlorates, where our DFT code's match a calculation with all the electrons."}, "notes": ["A Bader charge is not an oxidation state: in a salt it's usually smaller, and in an alloy it also counts how the atoms share the space.", "Our own script averages the atoms' charges, and gives any maximum of the density on a bond between two like atoms of a non-metal or metalloid to those atoms.", "Electrons between the atoms, as in an electride, count as an atom's unless the density has a maximum there.", "The values leave out spin–orbit coupling."], "values": {"mean_charges_e": {"Hg": 0.48, "As": 3.25, "F": -0.7}, "mean_basin_volumes_Å3": {"Hg": 26.2, "As": 5.0, "F": 14.1}}, "structure": {"cell": {"a": 5.244, "b": 9.751, "c": 5.564, "beta": 92.87}, "sites": [["Hg", "4g", 0, 0.2781, 0], ["As", "2c", 0, 0, 0.5], ["F", "4h", 0, 0.1784, 0.5], ["F", "4i", 0.1825, 0, 0.2463], ["F", "4i", 0.2771, 0, 0.6865]], "relaxed_in": "r²SCAN+rVV10", "starting_structure": "a calculated one from the Materials Project"}, "ground_state": {"method": "r²SCAN+rVV10", "program": "our DFT code", "energy_above_hull_meV_per_atom": 1, "magnetic_order": "none"}, "notes_on_the_results": {"notes": ["The remaining notes are on the crystal's structure and ground state.", "The crystal's relaxation began in space group P2_1/c with 36 atoms in the primitive cell, and ended within 0.03 Å of the higher symmetry of space group C2/m."]}, "run_times": {"this_property": ["Our DFT code, r²SCAN+rVV10 single point with Bader charges (9 atoms, 672 k-points): 12 s on 16 vCPUs (AMD EPYC)."]}}